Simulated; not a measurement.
{"material": "amorphous SiO₂/largely crystalline HfO₂ with an oxide layer of Ce, at 3.6×10¹⁴ cations/cm²", "family": "thinner and thicker dipole layers between amorphous silica and largely crystalline hafnia", "design": {"dopant": "Ce", "codopant": null, "share": 50, "cations": 4}, "added_cations_1e14_per_cm2": {"Ce": 3.63}, "method": "Learned potentials made this structure. NEP89 quenched the two films, and PET-MAD relaxed them, and then, with every mass set to 25 u, melted the middle of the stack at 5000 K, held it at 3200 K for 4.5 ps, cooled it to 1400 K in 9 ps and then to 100 K, and relaxed it. r²SCAN at 500 eV (PAW, Γ point, dipole correction) then relaxed it for up to 12 steps, towards 0.12 eV/Å. Atoms tagged 0 stayed where the potentials put them, and those tagged 2 moved as one body. The undoped stacks' and crystalline oxides' values were calculated beforehand in the DFT code, with the same PAW files. A threshold shift is the vacuum step of a blank, which is the same stack with a layer of HfO₂, less this stack's. The blank's layer has as many cations as this one. What HSE06 adds to the blank is taken from a blank with eight. No cell was tested for whether bonds still join the silica to the hafnia.", "check_against_measurements": "At this dose the method failed its check. With La, Al and Y, mean shifts from the blank were 0.165 V off, where predicting no shift gives 0.166, though the three came out in the measured order. From the stack with no layer, which wasn't the check's zero, they were 0.05 V off. The measured values were interpolated or scaled from other doses, and the other elements and quantities are unchecked at this one. No measured shift was compared for Ce.", "limits": "There is no silicon channel, gate metal or fixed charge, and the layer was put at the interface by hand. The potentials have no explicit long-range electrostatics. PET-MAD's energies favour large dipoles more than r²SCAN's do, so it probably exaggerates differences between layers. The slab's free faces can set its gap. The melt's height is fixed by an assumed volume for each oxide, which the added thickness mostly repeats.", "note": "This is one small glass. Its step scatters from glass to glass by 0.6 to 1.2 V, depending on the layer, so only the mean of many is a prediction. A state's shares are as the DFT code divides it among the atoms, and another division would give other shares.", "zero_of_the_shifts": "The blank only adds HfO₂ to HfO₂, which should shift nothing, yet its vacuum step lies 0.21 ± 0.05 V from that of the stack with no layer, for an unknown cause. So the zero of these shifts is unsure by about that much, and those from the blank were mostly more negative than the measured ones.", "threshold_shift_of_all_cells_V": {"mean": -0.343, "standard_error": 0.061, "cells": 125, "mean_from_the_stack_with_no_layer": -0.133}, "r2SCAN": {"vacuum_step_hafnia_less_silica_eV": -1.911, "slab_gap_eV": 1.538, "highest_filled_state_shares": {"Si": 0.04, "O": 0.95, "Hf": 0.01, "Ce": 0.0}, "lowest_empty_state_shares": {"Si": 0.0, "O": 0.04, "Hf": 0.0, "Ce": 0.96}, "threshold_shift_V": 0.199, "largest_force_left_eV_per_angstrom": 0.16, "dopants": {"Ce": {"effective_coordination_number": 5.41, "oxygen_bond_angstrom": 2.246, "share_of_its_oxygens_on_Si": 0.39, "share_of_its_oxygens_on_Hf": 0.61}}, "Si_O_Si_bridges": 41, "oxygens_on_one_Si": 14, "O_O_bonds": 0}, "structure_from_the_learned_potentials": {"cell_angstrom": [10.5, 10.5, 29.0], "elements": "Si O Si O O O O Si Si Si O Si Si O O O O O Si O O O Si Si O O Si O O Si Si O Si O O O O O Si O O Si O O O O O Si Si O O O O Si Si O O O O O O Si Si O O O O Si O Si O O O Hf Hf O Hf Hf O Hf Hf O O O O O O O O O Hf Hf Hf O O O O O O O Hf Hf Hf Hf O O O O Hf O O O Hf O O Hf O O O O O Hf O O O O O Hf O O O O Hf O Hf Hf Hf Hf O O O O O Hf O O O Ce O O Ce O Ce O Ce O", "tags": "111110010000110110011101010101100001001110000101001011000001110010111011222111211211211111222111121211121212111112122212112122121112111112111221111111111111", "positions_angstrom": [[6.419, 7.003, 9.908], [5.746, 1.945, 18.845], [1.981, 4.442, 10.713], [3.451, 5.976, 13.719], [7.27, 0.588, 10.093], [4.228, 0.771, 6.323], [3.615, 0.023, 8.678], [10.104, 6.242, 10.44], [8.544, 1.323, 6.439], [1.654, 8.799, 6.944], [7.317, 7.693, 6.421], [6.32, 3.353, 6.476], [8.306, 5.319, 12.496], [6.306, 2.704, 10.784], [10.498, 6.438, 8.865], [5.91, 6.027, 11.086], [8.784, 5.397, 10.896], [3.289, 8.769, 6.774], [4.272, 9.977, 7.293], [7.361, 8.192, 10.477], [7.37, 9.084, 19.585], [7.435, 6.662, 12.926], [1.027, 1.058, 6.155], [5.413, 2.969, 9.447], [3.034, 5.487, 8.34], [3.973, 2.353, 10.041], [7.544, 6.204, 7.063], [9.94, 7.68, 11.128], [8.376, 9.32, 8.304], [2.898, 1.775, 11.175], [7.399, 1.261, 14.408], [3.107, 3.1, 7.45], [0.102, 6.146, 7.285], [7.594, 2.522, 5.891], [7.888, 10.376, 6.024], [3.271, 0.966, 12.47], [9.104, 5.886, 6.756], [1.35, 9.315, 8.485], [2.194, 9.66, 15.778], [9.451, 10.062, 10.426], [0.868, 5.506, 11.218], [2.081, 4.222, 7.985], [1.308, 1.248, 7.76], [0.946, 4.78, 6.977], [2.177, 1.953, 5.376], [9.627, 5.265, 13.381], [8.712, 1.345, 8.084], [6.71, 1.25, 11.475], [7.343, 9.203, 7.024], [6.665, 4.953, 6.483], [8.265, 10.499, 14.989], [1.139, 9.95, 5.896], [5.57, 0.259, 11.965], [4.192, 5.73, 9.444], [8.544, 0.18, 9.208], [5.803, 9.532, 7.415], [6.145, 2.661, 7.954], [0.892, 7.412, 6.635], [7.179, 6.339, 8.642], [7.184, 4.217, 12.831], [1.403, 3.782, 9.366], [8.745, 8.772, 11.176], [2.012, 0.276, 8.872], [4.918, 3.121, 5.638], [3.372, 5.288, 10.816], [10.025, 1.533, 5.794], [1.805, 0.9, 10.323], [7.271, 8.13, 13.619], [5.21, 4.528, 9.158], [3.613, 2.255, 6.149], [4.868, 7.206, 9.274], [8.318, 9.046, 12.719], [2.121, 9.692, 21.775], [9.127, 8.021, 22.905], [0.388, 5.584, 21.296], [0.283, 6.326, 19.313], [9.138, 2.704, 20.674], [9.25, 9.117, 15.94], [9.137, 4.595, 21.802], [4.698, 3.656, 17.944], [5.598, 7.927, 19.124], [7.378, 6.776, 23.033], [2.007, 7.078, 17.423], [7.423, 1.162, 20.534], [5.625, 1.629, 22.479], [2.304, 10.005, 17.421], [5.672, 9.998, 17.964], [0.622, 3.866, 17.469], [7.432, 6.504, 19.317], [3.352, 8.651, 15.218], [3.868, 0.293, 22.312], [7.369, 0.293, 22.323], [5.625, 8.029, 22.898], [3.914, 6.414, 19.425], [3.948, 3.675, 20.005], [3.376, 4.572, 16.866], [3.927, 1.147, 20.492], [3.88, 9.215, 23.615], [0.206, 1.239, 16.655], [9.128, 1.625, 22.495], [0.378, 0.506, 18.484], [9.433, 2.946, 16.524], [3.96, 0.478, 18.49], [3.888, 5.588, 21.295], [8.962, 9.918, 17.798], [2.127, 1.629, 22.477], [2.073, 1.666, 18.825], [2.116, 7.122, 21.098], [7.14, 6.03, 16.566], [5.817, 5.724, 15.073], [7.88, 7.817, 15.126], [4.067, 1.952, 17.045], [2.098, 2.654, 20.652], [5.638, 4.601, 21.792], [7.392, 3.696, 20.295], [0.367, 0.291, 22.322], [5.618, 7.121, 21.092], [3.877, 6.774, 23.036], [9.02, 1.927, 18.579], [0.373, 9.211, 23.623], [7.666, 1.49, 12.789], [7.322, 0.428, 18.643], [7.367, 9.214, 23.624], [2.786, 3.462, 14.38], [2.137, 4.599, 21.794], [0.378, 6.77, 23.042], [7.855, 2.456, 15.401], [7.393, 5.585, 21.295], [0.391, 3.66, 20.3], [0.213, 3.188, 14.946], [8.935, 4.947, 16.582], [5.627, 9.694, 21.763], [4.533, 10.356, 13.637], [3.806, 9.04, 19.386], [0.294, 5.778, 17.217], [9.053, 7.947, 19.197], [5.701, 2.698, 20.782], [2.124, 8.024, 22.904], [1.215, 5.908, 15.412], [9.239, 7.38, 17.265], [0.254, 1.143, 20.492], [9.13, 7.118, 21.097], [9.121, 9.688, 21.778], [2.179, 7.866, 19.183], [6.354, 4.462, 17.467], [0.441, 9.048, 19.254], [5.647, 7.228, 17.286], [1.162, 4.701, 13.712], [2.11, 3.177, 11.714], [5.8, 0.946, 14.608], [2.13, 2.482, 16.027], [5.744, 8.623, 13.639], [3.611, 6.523, 15.829], [0.673, 9.125, 15.532], [5.318, 5.227, 12.992], [2.683, 0.482, 14.969]]}, "structure_after_r2SCAN": {"cell_angstrom": [10.5, 10.5, 29.0], "elements": "Si O Si O O O O Si Si Si O Si Si O O O O O Si O O O Si Si O O Si O O Si Si O Si O O O O O Si O O Si O O O O O Si Si O O O O Si Si O O O O O O Si Si O O O O Si O Si O O O Hf Hf O Hf Hf O Hf Hf O O O O O O O O O Hf Hf Hf O O O O O O O Hf Hf Hf Hf O O O O Hf O O O Hf O O Hf O O O O O Hf O O O O O Hf O O O O Hf O Hf Hf Hf Hf O O O O O Hf O O O Ce O O Ce O Ce O Ce O", "tags": "111110010000110110011101010101100001001110000101001011000001110010111011222111211211211111222111121211121212111112122212112122121112111112111221111111111111", "positions_angstrom": [[6.511, 6.974, 9.986], [6.315, 2.836, 18.798], [2.027, 4.352, 10.759], [3.965, 6.93, 13.747], [7.406, 0.692, 10.192], [4.228, 0.771, 6.323], [3.615, 0.023, 8.678], [10.176, 6.285, 10.456], [8.544, 1.323, 6.439], [1.654, 8.799, 6.944], [7.317, 7.693, 6.421], [6.32, 3.353, 6.476], [8.5, 5.716, 12.672], [6.596, 2.971, 10.697], [10.498, 6.438, 8.865], [6.104, 6.031, 11.231], [8.842, 5.558, 11.037], [3.289, 8.769, 6.774], [4.272, 9.977, 7.293], [7.503, 8.183, 10.494], [7.983, 10.014, 19.544], [7.579, 7.061, 13.015], [1.027, 1.058, 6.155], [5.527, 3.031, 9.468], [3.034, 5.487, 8.34], [4.184, 2.308, 10.117], [7.544, 6.204, 7.063], [10.124, 7.757, 11.112], [8.376, 9.32, 8.304], [3.042, 1.728, 11.193], [7.86, 1.885, 14.346], [3.107, 3.1, 7.45], [0.102, 6.146, 7.285], [7.594, 2.522, 5.891], [7.888, 10.376, 6.024], [3.453, 0.873, 12.457], [9.104, 5.886, 6.756], [1.35, 9.315, 8.485], [2.648, 10.616, 15.797], [9.586, 10.084, 10.3], [0.909, 5.461, 11.206], [2.081, 4.222, 7.985], [1.308, 1.248, 7.76], [0.946, 4.78, 6.977], [2.177, 1.953, 5.376], [9.906, 5.912, 13.417], [8.712, 1.345, 8.084], [7.059, 1.613, 11.495], [7.343, 9.203, 7.024], [6.665, 4.953, 6.483], [8.65, 11.047, 14.868], [1.139, 9.95, 5.896], [5.903, 0.757, 12.143], [4.17, 5.741, 9.464], [8.544, 0.18, 9.208], [5.803, 9.532, 7.415], [6.145, 2.661, 7.954], [0.892, 7.412, 6.635], [7.179, 6.339, 8.642], [7.466, 4.591, 13.187], [1.455, 3.749, 9.383], [8.902, 8.838, 11.119], [2.012, 0.276, 8.872], [4.918, 3.121, 5.638], [3.365, 5.305, 10.848], [10.025, 1.533, 5.794], [1.904, 0.91, 10.333], [7.596, 8.556, 13.694], [5.218, 4.574, 9.184], [3.613, 2.255, 6.149], [4.918, 7.19, 9.438], [8.559, 9.346, 12.621], [2.747, 10.622, 21.726], [9.753, 8.95, 22.856], [1.014, 6.514, 21.248], [0.918, 7.236, 19.276], [9.766, 3.621, 20.627], [9.737, 9.823, 15.873], [9.762, 5.524, 21.753], [5.201, 4.544, 17.92], [6.178, 8.871, 19.088], [8.004, 7.705, 22.984], [2.616, 7.925, 17.382], [8.044, 2.078, 20.47], [6.251, 2.558, 22.43], [2.813, 10.876, 17.44], [6.258, 10.892, 17.948], [1.259, 4.747, 17.353], [8.048, 7.406, 19.27], [3.791, 9.589, 15.234], [4.494, 1.222, 22.263], [7.995, 1.222, 22.274], [6.25, 8.958, 22.849], [4.538, 7.326, 19.37], [4.547, 4.597, 19.973], [3.955, 5.443, 16.723], [4.544, 2.063, 20.451], [4.506, 10.144, 23.566], [0.891, 2.186, 16.589], [9.754, 2.554, 22.446], [0.984, 1.429, 18.416], [10.041, 3.78, 16.405], [4.547, 1.398, 18.46], [4.514, 6.517, 21.246], [9.537, 10.796, 17.674], [2.752, 2.558, 22.428], [2.683, 2.574, 18.806], [2.742, 8.051, 21.049], [7.687, 6.819, 16.617], [6.255, 6.421, 15.224], [8.422, 8.35, 15.116], [4.599, 2.85, 17.002], [2.712, 3.571, 20.616], [6.264, 5.531, 21.743], [8.024, 4.61, 20.264], [0.993, 1.22, 22.273], [6.244, 8.05, 21.044], [4.503, 7.703, 22.987], [9.649, 2.813, 18.506], [0.999, 10.14, 23.574], [8.109, 1.979, 12.704], [7.924, 1.335, 18.569], [7.993, 10.143, 23.575], [3.391, 4.434, 14.052], [2.763, 5.528, 21.745], [1.004, 7.699, 22.993], [8.527, 3.004, 15.349], [8.018, 6.514, 21.246], [1.012, 4.585, 20.251], [0.823, 4.13, 14.837], [9.484, 5.742, 16.624], [6.252, 10.623, 21.714], [4.946, 10.927, 13.799], [4.379, 9.951, 19.335], [0.867, 6.644, 17.206], [9.645, 8.871, 19.16], [6.332, 3.621, 20.726], [2.75, 8.954, 22.855], [1.613, 6.893, 15.346], [9.822, 8.212, 17.262], [0.865, 2.061, 20.442], [9.756, 8.047, 21.048], [9.747, 10.618, 21.729], [2.744, 8.775, 19.116], [6.902, 5.286, 17.569], [1.009, 9.963, 19.228], [6.252, 8.14, 17.261], [1.572, 5.783, 13.628], [2.252, 3.107, 11.735], [6.256, 1.707, 14.618], [2.748, 3.491, 15.851], [6.141, 9.189, 13.946], [4.29, 7.485, 15.791], [1.15, 10.07, 15.509], [5.51, 5.498, 13.226], [3.224, 1.427, 15.03]]}, "run_times": ["melt and quench of 2 cells with the learned potential PET-MAD, 64 runs (156 atoms): 2,606 to 5,207 s each on 4 vCPUs (AMD EPYC, Intel Xeon).", "r²SCAN relaxation, 128 runs (156 atoms): 310 to 4,120 s each on 16 vCPUs (AMD EPYC, Intel Xeon).", "HSE06 single point, 4 runs (156 atoms): 414 to 1,351 s each on 16 vCPUs (AMD EPYC)."]}